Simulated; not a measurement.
{"title": "Selective deposition: RuO₄ [ruthenium tetroxide] on a layer of the inhibitor hexyne [3-hexyne] on bare TiN(100)", "layer": {"each_molecule_binds_by": "hexyne → C₆H₉* + ½ H₂", "molecules_in_the_full_cell": 5, "molecules_per_nm2": 2.8, "note": "The layer is taken as given here, whether or not it would form and last at a process's temperature."}, "notation": "A star marks what is bound to the surface, and an inhibitor's group is written as its formula in square brackets.", "series": [{"series": "Selective deposition: RuO₄ [ruthenium tetroxide] on a layer of hexyne [3-hexyne] on each surface", "what_changes": "the surface"}, {"series": "Selective deposition: each precursor on a layer of hexyne [3-hexyne] on bare TiN(100)", "what_changes": "the precursor"}, {"series": "Selective deposition: RuO₄ [ruthenium tetroxide] on a layer of each inhibitor on bare TiN(100)", "what_changes": "the inhibitor"}], "method": {"slab": "The slab was cut from the bulk crystal, with 4 atomic layers. The lowest 2 are held at the bulk's places. Its pattern was then repeated in a wider cell. Learned potentials proposed the layer's packing. For this record DFT relaxed all but the 80 held atoms of the slab's 235 (Ti₈₀C₃₀H₄₅N₈₀), in a periodic cell of 13.36 by 13.36 Å at 90° (1.78 nm²) that is 25 Å high. Those atoms and that height are the full layer's.", "dft": "Plane-wave PAW DFT, with a cutoff of 540 eV (around which the plane waves fade out), a 2×2 mesh of k-points shifted from Γ by 0.5 and 0.5 of a step, Gaussian smearing of 0.2 eV and a dipole correction. Each gas is one molecule in a box, at the same cutoff. Structures were converged on r²SCAN+rVV10's own forces, to 0.05 eV/Å, or at worst 0.1, unless a doubt says otherwise, by our optimiser, in which a learned potential only chooses the next point. Each energy is then a single point with a search for lower electronic states, magnetic ones included. The values in optB88-vdW and rev-vdW-DF2 are such single points on r²SCAN+rVV10's structures, and not those methods' own minima or saddles.", "search": "The structures were proposed by the potential PET-MAD (PET-MAD-S 1.6, learned from r²SCAN without spin), with D3(BJ) added. For binding, the whole precursor was dropped on the layer from up to 24 starts, and the lowest were briefly annealed with the layer. A reaction's own start counts as bound too, unless the potential's way in to it has a hump that would hinder it. A lower start behind such a hump is noted, or listed as a reaction if it binds by over 1.8 eV. Each search's energies count from the lowest, in DFT, of a few forms of the layer alone, among them any lower one that it had itself made. These reactions were searched, unless a note says otherwise: the sort that is fastest on the clean face and up to two others, at the roomiest places that the layer leaves, and the likeliest of a few sorts of attack on the inhibitor. For each, the precursor was lowered into the layer from up to 24 starts, held with its bonds half made, and annealed. The lowest structures were climbed to saddles, or scanned along those bonds. Where the top was low, the precursor was also drawn back out by stages, to look for a higher point on its way in. DFT then converged the best path's top and its products, but didn't follow the path between them. A saddle has a negative curvature in DFT along the reacting bonds, and may have soft unstable motions besides. Where none was reached, the top is a structure that springs held, without the springs' energy, which can lie above or below the true saddle. Where the way in has a top too, the values are for the one whose free energy at 500 K is estimated to be higher, and each rate takes whichever is higher by its own method and temperature. A second learned potential also annealed some of the best structures, and its structure is used where DFT found that clearly lower. A lower pose or path, or another reaction altogether, may exist.", "warnings": "The optimiser's points go through the program's interface for dynamics, which can warn of a trajectory's energy whenever the search jumps to an unrelated structure. A real change of electronic state at a given structure shows against its single point, and is then listed as a doubt.", "states": "All of these are r²SCAN+rVV10's, unless a key names another method. An atom's number is its place in the cell, and a bonded neighbour is any atom within about 1.3 times the sum of the covalent radii, which at a saddle can be a mere contact. Energies count from the surface before the step, with any arriving gas far away. Atoms' moments are Hirshfeld's. The dipole is the whole cell's, and is positive where its positive end is on top. The room above a site is the mean distance to the inhibitors' nearest heavy atom from points 1.5, 3 and 4.5 Å above it, each counted up to 6 Å. Positions are those of the precursor and the atoms that hold it, with the vacuum along +z.", "rates": "Rates are by transition-state theory, from each named method's energies on r²SCAN+rVV10's structures, with a value for each temperature. The spread is the range of the methods' logarithms. rev-vdW-DF2 and optB88-vdW are close kin, so their agreement shows little. Gases are ideal, with their translation, rigid rotation, symmetry number and spin. Vibrations from the clean face are r²SCAN+rVV10's harmonic ones for the same sort of state without the inhibitor, so they leave out any entropy that crowding takes. Estimated vibrations come from a rule of ours, which turns a gas's rigid motions into soft vibrations and is fitted to calculated ones, so their prefactors are only typical ones. On 919 calculated states, most of them outside that fit, it misses the free energy's thermal part by 12% on average (about 13-fold in a rate at 280 °C), and by far more with bulky ligands, so it's shifted to match a like calculated state where there is one. Every site is taken to cover 0.2 nm², to match the calculated one, to ignore its neighbours and to trap each molecule that strikes it while it's empty. Desorption follows from that by detailed balance. “At once” marks a constant over kT/h, about 10¹³ s⁻¹, where this theory fails and no spread is given. A reaction's rate is how fast an unreacted site is converted for good, if that were its only reaction. A product can fall back until its by-product leaves, or until a further step uses it up, which is assumed to take a second. Only the time that a site spends unreacted is counted, so a rate can exceed that step's. A reaction with no barrier, whose product lies below the bound molecule, is taken straight from the gas, with no wait as that molecule, so its rate is an upper limit. The rate includes the wait for a molecule, so it can't exceed the collisions, and methods that all reach that limit may still differ on the barrier. Tunnelling, other conformers and a weakly bound molecule's free gliding are left out, so the spread isn't the whole error. These are single steps on an ideal face, and not rates of growth."}, "known_errors": ["This method's transition states missed our check against measurements: r²SCAN+rVV10 put 18 of 19, mostly of small molecules on silicon and metals, lower against the gas than experiments do, and was off by 0.38 eV on average (76% of their mean size, or 3.7 decades in a rate at 250 °C), and rev-vdW-DF2 by 0.30 eV (59%). A second check judged r²SCAN+rVV10's mean errors by pass marks that we fixed beforehand. Its measurements are mostly of small molecules, and its desorptions mostly of weakly bound ones, near 200 K. The 55 free-energy barriers to desorption from metals were 22% off, mostly too high, which passes, but is no better than guessing one value for all (rev-vdW-DF2 was 30% off, mostly too low, and misses). Without Au and Ag r²SCAN+rVV10's error is 32%, which would miss. The 31 on bare oxides and graphite were 18% off, which passes (rev-vdW-DF2 was 29% off, and misses). The 20 prefactors of desorption were 1.5 decades off, mostly too high, which only just passes, but is no better than guessing one value for all. The 16 free-energy barriers to a first reaction on metals were 26% off, mostly too low, which misses (rev-vdW-DF2 was 26% off, mostly too low, and misses). The 14 free-energy barriers to a layer's decomposition on metals were 51% off, mostly too high, which misses, and is no better than guessing one value for all (rev-vdW-DF2 was 50% off, and misses). The worst was four times too high, in a perfect layer that left its fragments no free site, and 3 more layers gave no value. The 10 chances that a precursor reacts at a collision were 4.2 decades off, too high in 8, which misses, and is no better than guessing one value for all (rev-vdW-DF2 was 4.0 decades off, too high in 8, and misses). About half of those references are our estimates from the dose that saturates a face, whereas the calculation is for its best site. The 12 chances that H₂ or CH₄ reacts at a collision with a metal were 1.6 decades off, too high in 12, which passes (rev-vdW-DF2 was 1.0 decades off, too high in 10, and passes). The 43 full layers' densities were 27% off, which misses. On metals the outcome was right for 42 of 43 molecules that react on heating, and 18 of 27 that leave whole, which misses. Another 5 of its slowest cases hadn't ended. No rate was checked for a precursor of Mo, Ru or Hf, on a native oxide, or for any precursor on a layer.", "The layer is one packing in a small periodic cell, on an ideal slab, and a missing molecule repeats in every cell. A real layer has a range of gaps, and boundaries and dirt, and can spread aside to make room. A co-reactant can also change it, as by hydrolysing a silane's remaining ligands. So these numbers don't say whether a real film grows. No barrier in a layer has been checked against a measurement.", "Forty cases on layers were searched again, from another seed and with twice the effort. In r²SCAN+rVV10, 76 bound states moved by 0.06 eV on average (5% of the binding), and three were lower by 0.2 to 0.9 eV. 126 reactions' tops moved by 0.15 eV (13% of their mean distance from the gas's level): 12 were lower by 0.2 to 1.3 eV, and 14 higher by 0.2 to 1.0. So the fastest rate at 250 °C moved over a hundredfold on 17 of 75 faces. Both searches share their potentials and their rules for sites, and can miss the same path.", "Outside the rates, energies are electronic ones, extrapolated to no smearing, with no zero-point, thermal or entropy terms and no spin–orbit coupling. They hold for this slab and coverage, and the slab's size wasn't varied for this case.", "These are calculated steps on ideal slabs, and no forecast of whether or where a film grows, even where the methods agree. A rule that we built on such steps called 22 of 50 published cases of selective deposition rightly (44%), where always saying “no selectivity” gets 25."], "on_the_full_layer": {"doubts": ["Some of these results are doubtful; see the notes after them."], "the_layer_alone": {"room_above_the_roomiest_site_Å": 3.0, "work_function_eV": 3.19, "dipole_e_Å": -0.67}, "binding": {"doubts": ["Some of these results are doubtful; see the notes after them."], "value": {"quantity": "adsorption energy of the whole precursor, which is negative where it binds", "eV": {"r²SCAN+rVV10": -4.76, "optB88-vdW": -4.1, "rev-vdW-DF2": -3.7}, "agreement": "The slab's 3 methods with dispersion agree on the sign, and span 1.06 eV, or 22% of r²SCAN+rVV10's value."}, "held_by": "bonding of its O to the face's Ti", "shortest_distances_Å": {"its O to the face's Ti": 1.76}, "height_of_its_Ru_above_the_undisturbed_layer's_highest_heavy_atom_Å": -1.5, "bader_charge_of_the_bound_molecule_e": -1.67, "notes": ["optB88-vdW's values are less sure, since the program warned of the bound precursor and the layer alone (density in vacuum).", "rev-vdW-DF2's values are less sure, since the program warned of the bound precursor and the layer alone (density in vacuum)."], "notes_on_the_results": {"doubts": ["The program warned of the electronic state or energy of the bound precursor (density in vacuum)."]}}, "reactions": [{"sort": "scission of its Ru–O bond", "equation": "RuO₄ → RuO₃* + O*", "outcome": "Its products didn't keep their bonds as DFT relaxed them."}, {"sort": "the reaction of a pose as DFT relaxed it", "equation": "RuO₄ → its products* (Ru–O parted)", "outcome": "A pose that the learned potential had reached from the gas, with springs keeping the precursor whole, reacted as DFT relaxed it. No barrier before that pose was searched for.", "doubts": ["Some of these results are doubtful; see the notes after them."], "values": [{"quantity": "reaction energy with all the products on the surface, from the layer and the gas apart", "eV": {"r²SCAN+rVV10": -7.01, "optB88-vdW": -6.16, "rev-vdW-DF2": -5.78}, "agreement": "The slab's 3 methods with dispersion agree on the sign, and span 1.23 eV, or 18% of r²SCAN+rVV10's value."}], "notes": ["optB88-vdW's values are less sure, since the program warned of the products on the surface and the layer alone (density in vacuum).", "rev-vdW-DF2's values are less sure, since the program warned of the products on the surface and the layer alone (density in vacuum)."], "states": [{"state": "the products on the surface", "energy_eV": -7.01, "height_of_its_Ru_above_the_undisturbed_layer's_highest_heavy_atom_Å": -2.4, "bonded_neighbours_Å": {"Ru236": "O240 1.71, O239 1.95, O238 1.98, O237 2.12, C223 2.07"}, "bader_charges_e": {"Ru236": 1.72}, "moments_muB": {"cell": 1.39, "Ru236": 0.8}, "work_function_eV": 3.91, "dipole_e_Å": -1.39}], "positions_Å": {"the products on the surface": "Ti121 13.38 13.39 12.59; Ti123 12.02 9.31 12.60; Ti132 10.62 12.03 12.66; C223 14.74 10.81 14.87; Ru236 12.73 11.35 14.83; O237 10.75 11.92 14.35; O238 12.16 9.52 14.34; O239 13.30 13.15 14.33; O240 12.56 11.39 16.53"}, "notes_on_the_results": {"doubts": ["The program warned of the electronic state or energy of the products on the surface (density in vacuum).", "Bonds that the equation doesn't show have changed in the products on the surface (Ti129–C225 parted), and its energy includes that."]}}], "not_searched": ["No further reaction was searched, since in the learned potential the precursor reacts freely with the face itself."], "note_on_the_rates": "The bound precursor hardly leaves at these temperatures, so its metal is taken up however slowly it then reacts.", "rates": {"celsius": [150, 250, 350], "gas_pressure_Pa": 10, "log10_collisions_with_a_site_per_second": [4.3, 4.3, 4.2], "the_whole_molecule": {"vibrations": "estimated", "entropy_of_adsorption_J_per_mol_K_at_250_C_and_1_bar": -187, "desorption": {"log10_prefactor_per_second_at_250_C": 17.8, "arrhenius_activation_energy_eV_at_250_C": {"r²SCAN+rVV10": 4.73, "rev-vdW-DF2": 3.68, "optB88-vdW": 4.07}, "log10_rate_constant_per_second": {"r²SCAN+rVV10": [-38.6, -27.8, -20.5], "rev-vdW-DF2": [-26.0, -17.6, -12.0], "optB88-vdW": [-30.8, -21.5, -15.2], "spread": [12.6, 10.2, 8.5]}}, "log10_share_of_sites_taken_if_it_did_not_react": {"r²SCAN+rVV10": [0.0, 0.0, 0.0], "rev-vdW-DF2": [0.0, 0.0, 0.0], "optB88-vdW": [0.0, 0.0, 0.0], "spread": [0.0, 0.0, 0.0]}}, "reactions": [{"equation": "RuO₄ → its products* (Ru–O parted)", "note": "No barrier was found on the path to its product, so its rate is an upper limit.", "vibrations": "estimated", "log10_chance_that_a_colliding_molecule_reacts_before_it_leaves": {"r²SCAN+rVV10": [0.0, 0.0, 0.0], "rev-vdW-DF2": [0.0, 0.0, 0.0], "optB88-vdW": [0.0, 0.0, 0.0], "spread": [0.0, 0.0, 0.0]}, "log10_rate_per_site_per_second": {"r²SCAN+rVV10": [4.3, 4.3, 4.2], "rev-vdW-DF2": [4.3, 4.3, 4.2], "optB88-vdW": [4.3, 4.3, 4.2], "spread": [0.0, 0.0, 0.0]}}]}, "notes_on_the_results": {"doubts": ["The program warned of the electronic state or energy of the layer alone (density in vacuum)."]}}, "on_the_layer_with_one_molecule_missing": {"doubts": ["Some of these results are doubtful; see the notes after them."], "the_layer_alone": {"room_above_the_roomiest_site_Å": 3.6, "work_function_eV": 3.14, "dipole_e_Å": -0.61}, "binding": {"notes_on_the_results": {"doubts": ["No sound bound state of the whole precursor was found, but a pose reacted as DFT relaxed it."]}}, "reactions": [{"sort": "scission of its Ru–O bond", "equation": "RuO₄ → RuO₃* + O*", "outcome": "DFT relaxed its product. The learned potential's path was highest only beyond that.", "doubts": ["Some of these results are doubtful; see the notes after them."], "values": [{"quantity": "reaction energy with all the products on the surface, from the layer and the gas apart", "eV": {"r²SCAN+rVV10": -8.52, "optB88-vdW": -7.49, "rev-vdW-DF2": -7.04}, "agreement": "The slab's 3 methods with dispersion agree on the sign, and span 1.48 eV, or 17% of r²SCAN+rVV10's value."}], "notes": ["optB88-vdW's values are less sure, since the program warned of the products on the surface (density in vacuum).", "rev-vdW-DF2's values are less sure, since the program warned of the reaction's top, the products on the surface and the layer alone (density in vacuum)."], "states": [{"state": "the products on the surface", "energy_eV": -8.52, "lengths_Å": {"Ru221–O222": 2.04, "Ru221–Ti124": 2.61, "O222–Ti124": 1.75}, "height_of_its_Ru_above_the_undisturbed_layer's_highest_heavy_atom_Å": -2.7, "bonded_neighbours_Å": {"Ti124": "O222 1.75, N157 2.11, N160 2.16, N156 2.17, N159 2.21, N104 2.47", "Ru221": "N159 1.98, O225 2.03, O223 2.04, O222 2.04, O224 2.05", "O222": "Ti124 1.75, Ru221 2.04"}, "bader_charges_e": {"Ti124": 2.0, "Ru221": 1.26, "O222": -0.99}, "work_function_eV": 3.79, "dipole_e_Å": -1.27}], "positions_Å": {"the products on the surface": "N104 1.34 10.68 10.23; Ti123 -1.37 9.37 12.69; Ti124 1.35 10.74 12.70; Ti128 -0.02 6.62 12.64; Ti129 2.74 7.99 12.64; N156 -0.68 11.39 12.30; N157 2.01 12.71 12.35; N159 0.67 8.68 12.30; N160 3.36 10.05 12.31; Ru221 0.60 8.79 14.27; O222 1.28 10.71 14.45; O223 2.50 8.05 14.36; O224 0.06 6.82 14.36; O225 -1.32 9.42 14.44"}, "notes_on_the_results": {"doubts": ["No top was located before its product, and none is given. A constrained structure beyond that product stands in for one in its rates, which would be about the same without it.", "The program warned of the electronic state or energy of the products on the surface (density in vacuum).", "Bonds that the equation doesn't show have changed in the products on the surface (Ru221–O223 and Ru221–O224 parted), and its energy includes that."]}}, {"sort": "the reaction of a pose as DFT relaxed it", "equation": "RuO₄ → its products* (Ru–O parted)", "outcome": "A pose that the learned potential had reached from the gas, with springs keeping the precursor whole, reacted as DFT relaxed it. No barrier before that pose was searched for.", "values": [{"quantity": "reaction energy with all the products on the surface, from the layer and the gas apart", "eV": {"r²SCAN+rVV10": -8.6, "optB88-vdW": -7.57, "rev-vdW-DF2": -7.11}, "agreement": "The slab's 3 methods with dispersion agree on the sign, and span 1.49 eV, or 17% of r²SCAN+rVV10's value."}], "notes": ["rev-vdW-DF2's values are less sure, since the program warned of the layer alone (density in vacuum)."], "states": [{"state": "the products on the surface", "energy_eV": -8.6, "height_of_its_Ru_above_the_undisturbed_layer's_highest_heavy_atom_Å": -2.7, "bonded_neighbours_Å": {"Ru221": "N156 1.98, O225 2.02, O222 2.02, O223 2.05, O224 2.06"}, "bader_charges_e": {"Ru221": 1.26}, "work_function_eV": 3.82, "dipole_e_Å": -1.3}]}], "not_searched": ["No further reaction was searched, since in the learned potential the precursor reacts freely with the face itself."], "rates": {"celsius": [150, 250, 350], "gas_pressure_Pa": 10, "log10_collisions_with_a_site_per_second": [4.3, 4.3, 4.2], "reactions": [{"equation": "RuO₄ → RuO₃* + O*", "note": "A constrained structure stands in for its transition state, so its rate is rough.", "vibrations": "from the clean face", "log10_chance_that_a_colliding_molecule_reacts_before_it_leaves": {"r²SCAN+rVV10": [0.0, 0.0, 0.0], "rev-vdW-DF2": [0.0, 0.0, 0.0], "optB88-vdW": [0.0, 0.0, 0.0], "spread": [0.0, 0.0, 0.0]}, "log10_rate_per_site_per_second_if_it_were_the_only_reaction": {"r²SCAN+rVV10": [4.3, 4.3, 4.2], "rev-vdW-DF2": [4.3, 4.3, 4.2], "optB88-vdW": [4.3, 4.3, 4.2], "spread": [0.0, 0.0, 0.0]}}, {"equation": "RuO₄ → its products* (Ru–O parted)", "note": "No barrier was found on the path to its product, so its rate is an upper limit.", "vibrations": "estimated", "log10_rate_per_site_per_second_if_it_were_the_only_reaction": {"r²SCAN+rVV10": [4.3, 4.3, 4.2], "rev-vdW-DF2": [4.3, 4.3, 4.2], "optB88-vdW": [4.3, 4.3, 4.2], "spread": [0.0, 0.0, 0.0]}}]}, "notes_on_the_results": {"doubts": ["The program warned of the electronic state or energy of the layer alone (density in vacuum)."]}}, "run_times": ["annealing of the layer with the learned potential PET-MAD and D3(BJ), 2 runs (220 to 235 atoms): 536 to 1,223 s each on 16 vCPUs (AMD EPYC, Intel Xeon).", "search for the precursor's poses on the layer with the learned potential PET-MAD and D3(BJ), 2 runs (225 to 240 atoms): 913 to 1,746 s each on 16 vCPUs (AMD EPYC).", "search for the precursor's reaction in the layer with the learned potential PET-MAD and D3(BJ), 2 runs (225 to 240 atoms): 4,468 to 4,961 s each on 16 vCPUs (AMD EPYC).", "r²SCAN+rVV10 relaxation of a molecule in the DFT code, with the learned potential PET-MAD choosing the steps (5 atoms): 27 s on 8 vCPUs (AMD EPYC).", "r²SCAN+rVV10 single point of a molecule in the DFT code, with a search for lower electronic states (5 atoms): 35 s on 8 vCPUs (AMD EPYC).", "r²SCAN+rVV10 relaxation, with the learned potential PET-MAD choosing the steps, 11 runs (220 to 240 atoms): 100 to 5,425 s each on 16 vCPUs (AMD EPYC, Intel Xeon).", "anneals by molecular dynamics, and relaxations with a learned potential, and not DFT, 3 runs (225 to 240 atoms): 151 to 192 s each on one shared H100.", "r²SCAN+rVV10 single point, with a search for lower electronic states, 9 runs (220 to 240 atoms): 934 to 3,426 s each on 16 vCPUs (AMD EPYC, Intel Xeon).", "r²SCAN+rVV10 relaxation, with the learned potential PET-MAD choosing the steps, 3 runs (240 atoms): 892 to 2,783 s each on 32 vCPUs (Intel Xeon).", "r²SCAN+rVV10 single point, with a search for lower electronic states, 4 runs (240 atoms): 512 to 1,119 s each on 32 vCPUs (AMD EPYC, Intel Xeon).", "r²SCAN+rVV10 search for a saddle in the DFT code, with the learned potential PET-MAD choosing the steps (240 atoms): 1,152 s on 16 vCPUs (AMD EPYC).", "r²SCAN+rVV10 search for a saddle in the DFT code, with the learned potential PET-MAD choosing the steps (240 atoms): 4,459 s on 32 vCPUs (Intel Xeon).", "rev-vdW-DF2 single point, with a search for lower electronic states, 4 runs (220 to 235 atoms): 368 to 1,941 s each on 16 vCPUs (AMD EPYC, Intel Xeon).", "optB88-vdW single point, with a search for lower electronic states, 5 runs (220 to 235 atoms): 440 to 1,810 s each on 16 vCPUs (AMD EPYC, Intel Xeon).", "rev-vdW-DF2 single point of a molecule in the DFT code, with a search for lower electronic states (5 atoms): 14 s on 8 vCPUs (AMD EPYC).", "optB88-vdW single point of a molecule in the DFT code, with a search for lower electronic states (5 atoms): 13 s on 8 vCPUs (AMD EPYC).", "rev-vdW-DF2 single point, with a search for lower electronic states, 5 runs (225 to 240 atoms): 387 to 1,314 s each on 32 vCPUs (AMD EPYC, Intel Xeon).", "optB88-vdW single point, with a search for lower electronic states, 4 runs (240 atoms): 328 to 1,179 s each on 32 vCPUs (AMD EPYC, Intel Xeon).", "r²SCAN+rVV10 held relaxation, with the learned potential PET-MAD choosing the steps (225 atoms): 410 s on 16 vCPUs (AMD EPYC)."]}